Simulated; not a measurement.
{"formula": "LuCo3", "space_group": "R-3m", "property": "relaxed structure and ground state", "method": {"name": "MS2", "program": "VASP 6.6.1", "in_general": "The crystal is relaxed with density functional theory in VASP, a plane-wave PAW code, using MS2, a meta-GGA functional, with spin. DFT starts from a learned potential's guess (PET-MAD or PET-OMat) where that lies near the starting structure, and from the starting structure too where the guess goes far. A few collinear magnetic orders are tried wherever a moment survives, and the relaxation keeps the starting symmetry unless such an order lowers it. All this is at 0 K, for perfectly ordered crystals, without zero-point energy, spin–orbit coupling, a Hubbard U or long-range dispersion forces. VASP gives the energies, forces and stresses, and our own optimiser moves the atoms and the cell, with the stress corrected for the finite cutoff. In our tests, runs on one structure settled in states up to 0.17 eV per atom apart, and volumes were up to 8% too small.", "caveats": ["In our tests on magnetic metals, MS2's runs in VASP on one structure settled in states up to 0.17 eV per atom apart."]}, "structure": {"cell": {"a": 4.87, "c": 23.83}, "sites": [["Lu", "3a", 0, 0, 0], ["Lu", "6c", 0, 0, 0.1405], ["Co", "3b", 0, 0, 0.5], ["Co", "6c", 0, 0, 0.3296], ["Co", "18h", 0.1683, 0.8317, 0.2508]], "relaxed_in": "MS2", "starting_structure": "a calculated one from the Materials Project", "before_relaxation": {"space_group": "R-3m", "cell": {"a": 4.92, "c": 24.166}, "sites": [["Lu", "3a", 0, 0, 0], ["Lu", "6c", 0, 0, 0.1397], ["Co", "3b", 0, 0, 0.5], ["Co", "6c", 0, 0, 0.3346], ["Co", "18h", 0.1652, 0.8348, 0.2514]]}}, "values": {"volume_Å3_per_atom": 13.6, "density_g_per_cm3": 10.74, "formation_energy_eV_per_atom": -0.138, "band_gap_eV": 0.0, "magnetic_order": "antiferromagnetic", "net_spin_moment_μB_per_formula_unit": 0.0, "largest_atomic_spin_moment_μB": 0.78}, "notes_on_the_results": {"notes": ["Relaxed LuCo₃: space group R-3m, 12 atoms in the primitive cell, 13.60 Å³ per atom, 10.74 g/cm³", "Neighbours: Lu1 has 18 Co (6 at 2.81 and 12 at 3.13 Å) and 2 Lu at 3.35 Å. Lu2 has 12 Co (6 at 2.80, 3 at 2.88 and 3 at 2.99 Å) and 4 Lu (3 at 3.08 and 1 at 3.35 Å). Co1 has 6 Co at 2.44 Å and 6 Lu at 2.88 Å [icosahedron]. Co2 has 9 Co (3 at 2.35, 3 at 2.48 and 3 at 2.82 Å) and 3 Lu at 2.81 Å. Co3 has 7 Co at 2.35 to 2.48 Å and 5 Lu (2 at 2.80, 1 at 2.99 and 2 at 3.13 Å) [icosahedron].", "Formation energy: −0.138 eV per atom, from hcp Lu (space group P6_3/mmc) and ferromagnetic fcc Co (space group Fm-3m, not its usual form).", "Magnetism: undecided, since the runs disagree on how the lowest states rank. One has a net moment of 0.3 μB per formula unit, and the results here are for another, which is antiferromagnetic, with no net moment. Spins are parallel out to 2.46 Å, and opposed in all of the Co2–Co3 pairs at 2.48 Å and in all of the Co2–Co2 pairs at 2.82 Å. The moments within atomic spheres, whose radii are about 0.4 of each atom's shortest bond and so grow with it, are Lu2 ±0.09, Co1 ±0.68, Co2 ±0.78, Co3 ±0.71 μB.", "This is the lowest state found from 21 collinear starts (three more did not converge). On one structure close to the final one, rougher runs with fewer k-points give the states these energies in meV per Co, by the share of pairs that are opposed: half of Co2–Co3 at 2.35 Å, half of Co1–Co3 at 2.44 Å and half of Co2–Co3 at 2.48 Å (0.9 to 1.6 μB on Co), −6.0; parallel (1.2 to 1.7 μB on Co), 0; none of Co2–Co3 at 2.35 Å, half of Co1–Co3 at 2.44 Å and all of Co2–Co3 at 2.48 Å (0.8 to 1.4 μB on Co), +7.6; all of Co2–Co3 at 2.35 Å, all of Co1–Co3 at 2.44 Å and all of Co2–Co3 at 2.48 Å (0.8 to 1.5 μB on Co), +41. The order that ends lowest has none of Co2–Co3 at 2.35 Å, none of Co1–Co3 at 2.44 Å and all of Co2–Co3 at 2.48 Å opposed. With each relaxed and with the full k-points, this state lies 7.4 meV per Co below parallel spins. The order that is lowest in the list ends 21 meV per Co above this one. The list leaves out further states, from +111 up.", "Band gap (MS2): none, so it is a metal. The density of states at the Fermi level, averaged over about 0.1 eV, is 0.60 per eV per atom."]}, "run_times": {"this_calculation": ["VASP, MS2 single point, 2 runs (12 atoms, light settings): 14 min (196 k-points) and 27 min (32 k-points, spin-polarised) on 4 vCPUs.", "VASP, MS2 single point, 24 runs (spin-polarised): from 9.8 min (12 atoms, 196 k-points, light settings) to 3.5 h (24 atoms, 98 k-points, light settings) on 16 vCPUs, summing to 23 h.", "The learned potential PET-OMat, finite-difference Hessian to precondition DFT's relaxation, 7 runs: from 8 s to 12 s (both of those: 12 atoms) on 4 vCPUs, summing to 71 s.", "VASP, MS2 relaxation, 5 runs (12 atoms, spin-polarised): from 55 min (108 k-points, 5 steps) to 2.8 h (108 k-points, 7 steps) on 16 vCPUs, summing to 7.2 h.", "VASP, MS2 relaxation, 2 runs (24 atoms, 100 k-points, spin-polarised): 2.8 h (10 steps) and 6.0 h (7 steps) on 32 vCPUs.", "VASP, MS2 single point, with its SCF unconverged (12 atoms, 196 k-points, spin-polarised, light settings): 5.5 h on 16 vCPUs (AMD EPYC).", "VASP, check of an input that wasn't run, unfinished: 2 s on 16 vCPUs (AMD EPYC).", "VASP, MS2 single point, unfinished (48 atoms, 64 k-points, spin-polarised, light settings): 10 h on 32 vCPUs (Intel Xeon).", "VASP, MS2 single point, unfinished, 2 runs (24 atoms, 98 k-points, spin-polarised, light settings): 6.0 h each on 16 vCPUs.", "VASP, MS2 single point with band energies (24 atoms, 128 k-points, bands at 59 k-points, spin-polarised): 2.1 h on 32 vCPUs (AMD EPYC).", "Together these used 1437 vCPU-hours."]}}